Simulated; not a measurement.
{"material": "amorphous Si₆₃P₂₅Y₁₂ oxide", "family": "silicate glasses and oxynitrides", "design": {"base": "Si", "second": "Y", "second_percent": 12, "third": "P", "third_percent": 25, "fourth": null, "fourth_percent": 0, "nitrogen": 0}, "nominal_atomic_percent": {"O": 67.37, "P": 8.16, "Si": 20.55, "Y": 3.92}, "method": "One cell of this glass, which learned potentials quenched from the melt and DFT then relaxed. One cell's values scatter about the glass's. Springs kept the hot anions from pairing. So fast a quench leaves more disorder than a real glass has, and the composition may really crystallise or unmix. VASP then calculated the cells in r²SCAN+rVV10 at one k-point, without spin. A cell counts as relaxed if no force is over 0.15 eV/Å. A learned potential proposes how the ions follow a strain or a field, and directions in which it slides are pinned. That can leave one cell's modulus a fifth too high. The moduli are Voigt's averages, an upper bound. Neighbours are counted within 1.32 times the cation's usual distance to its three nearest anions, and their means are over the cations. The mean bond length averages each kind of bond's median. The formation energy is from the elements' crystals and molecules, whose runs had their own cutoff and k-meshes, with no correction. The electrons' responses are plain r²SCAN's. The spectrum is of independent electrons on a finer mesh, with the empty bands raised by HSE06's shift. Tauc's line is fitted where α is 30,000 to 200,000 per cm, and no gap is given where it ends well below the cells' lowest transitions. The index is at 633 nm, from ε∞ in a finite field, with that spectrum's dispersion.", "check_against_measurements": {"summary": "Against measurements on dense films and bulk glasses of oxides and oxynitrides, this method's mean error, and its root-mean-square error in a change, were: density 1% low and 5% (45 cases); Young's modulus 18% low and 21% (29 cases); index 1% high and 3% (34 cases); dielectric constant κ 3% low and 37% (76 cases); Tauc gap 13% low and 23% (31 cases, and 1 with no value). Over amorphous materials of all sorts, they were 1% high and 2% for 50 bond lengths, and 1% high and 13% for 53 coordination numbers. No formation energy or thermal conductivity was compared.", "properties": {"density": {"bar": "met", "least_change_taken_as_resolved": "12%"}, "Young's modulus": {"bar": "missed, with an error in a change of 21% (23% among films), against a bar of 11% and 64% for predicting no change", "least_change_taken_as_resolved": "26%"}, "refractive index": {"bar": "missed, with an error in a change of 4.1% among films, against a bar of 3.5% and 19% for predicting no change", "least_change_taken_as_resolved": "7%"}, "dielectric constant κ": {"bar": "missed, with an error in a change of 37% (45% among films), against a bar of 15% and 90% for predicting no change", "least_change_taken_as_resolved": "57%"}, "Tauc gap": {"bar": "missed, with an error in a change of 23%, against a bar of 9% and 39% for predicting no change", "least_change_taken_as_resolved": "26%"}, "mean bond length": {"bar": "missed, with an error in a change of 2.7% among films, against a bar of 2% and 22% for predicting no change", "least_change_taken_as_resolved": "4%"}, "mean coordination number": {"bar": "missed, with an error in a change of 13% (15% among films), against a bar of 10% and 69% for predicting no change", "least_change_taken_as_resolved": "17%"}}}, "atoms_in_the_cell": {"O": 66, "P": 8, "Si": 20, "Y": 4}, "density_g_per_cm3": 2.819, "youngs_modulus_gpa": 76.659, "mean_coordination": 4.281, "mean_bond_length_angstrom": 1.714, "formation_energy_ev_per_atom": -2.856, "static_dielectric_constant": 5.484, "refractive_index": 1.574, "tauc_gap_ev": 6.766, "bulk_modulus_gpa": 55.595, "shear_modulus_gpa": 30.177, "electronic_dielectric_constant": 2.445, "hse06_gap_between_levels_at_gamma_ev": 4.754, "failures": [], "structure_from_the_learned_potential": {"cubic_cell_side_angstrom": 11.041, "positions_angstrom": {"O": [[3.219, 0.906, 2.086], [4.672, 4.867, 7.707], [5.356, 2.379, 2.452], [1.054, 2.142, 8.709], [10.093, 7.257, 3.978], [5.078, 10.869, 3.674], [3.762, 4.297, 5.272], [7.74, 7.007, 3.324], [3.318, 1.162, 7.901], [5.162, 7.104, 3.463], [10.879, 7.558, 1.031], [6.606, 8.499, 10.039], [6.196, 4.925, 2.454], [3.346, 10.154, 5.358], [6.841, 5.095, 9.02], [2.408, 8.929, 3.228], [1.237, 2.131, 0.794], [8.302, 10.33, 9.001], [3.388, 1.117, 10.544], [4.771, 3.914, 0.366], [1.003, 0.181, 7.051], [8.43, 7.885, 8.062], [3.669, 7.077, 5.501], [9.609, 0.455, 5.876], [10.228, 6.625, 6.368], [2.288, 8.104, 10.881], [6.398, 7.115, 1.053], [1.543, 10.607, 0.63], [4.699, 8.796, 0.468], [11.003, 4.128, 1.894], [8.265, 8.077, 5.495], [4.64, 6.0, 10.005], [3.399, 5.816, 1.164], [9.583, 2.146, 0.642], [10.603, 4.048, 7.765], [5.827, 5.959, 5.559], [1.273, 6.391, 3.887], [2.428, 10.09, 9.251], [4.916, 10.389, 9.019], [8.966, 8.183, 10.599], [5.509, 7.154, 8.067], [0.04, 9.184, 10.098], [0.625, 10.354, 4.699], [5.875, 3.076, 6.235], [9.514, 1.716, 8.823], [1.619, 8.392, 5.858], [1.947, 2.597, 6.248], [10.793, 6.727, 9.671], [1.701, 3.444, 3.757], [10.335, 9.208, 6.841], [7.3, 3.228, 0.863], [2.627, 4.561, 10.113], [2.602, 7.135, 8.028], [7.016, 9.578, 1.328], [7.161, 1.334, 7.697], [1.396, 5.763, 6.263], [10.851, 3.715, 10.245], [7.293, 1.462, 4.849], [8.803, 9.368, 3.443], [7.552, 1.319, 10.405], [10.379, 2.179, 3.479], [3.721, 1.873, 4.452], [7.802, 1.002, 1.895], [5.496, 0.137, 6.132], [10.507, 4.646, 4.543], [5.491, 8.763, 5.253]], "P": [[10.475, 7.826, 10.652], [8.775, 7.996, 4.006], [3.753, 5.049, 10.969], [6.193, 8.654, 0.563], [5.599, 5.77, 8.666], [5.068, 7.207, 4.995], [4.837, 10.284, 5.095], [8.068, 1.859, 0.728]], "Si": [[8.078, 8.772, 9.359], [1.588, 9.483, 10.516], [10.635, 2.876, 8.807], [5.872, 3.613, 1.552], [2.301, 7.083, 6.468], [8.135, 0.893, 8.906], [1.808, 1.509, 7.437], [9.366, 7.93, 6.737], [5.066, 4.455, 6.188], [2.719, 3.075, 4.923], [6.433, 6.514, 2.527], [6.551, 1.557, 6.214], [10.97, 3.065, 0.685], [10.855, 10.592, 6.153], [0.071, 3.58, 3.483], [4.368, 1.281, 3.109], [2.341, 0.964, 0.734], [0.077, 6.108, 4.968], [1.94, 9.415, 4.64], [3.63, 0.232, 9.19]], "Y": [[8.978, 0.614, 3.832], [1.022, 5.395, 8.581], [4.119, 8.359, 9.391], [1.822, 7.227, 2.025]]}}, "structure_relaxed_by_dft": {"cubic_cell_side_angstrom": 10.937, "positions_angstrom": {"O": [[3.159, 0.868, 2.085], [4.626, 4.825, 7.615], [5.318, 2.309, 2.401], [1.074, 2.264, 8.614], [10.011, 7.102, 3.935], [5.029, 10.71, 3.636], [3.779, 4.292, 5.148], [7.661, 6.943, 3.276], [3.312, 1.218, 7.805], [5.084, 7.049, 3.446], [10.758, 7.519, 1.067], [6.483, 8.42, 9.975], [6.124, 4.848, 2.477], [3.321, 10.03, 5.36], [6.806, 5.085, 8.907], [2.38, 8.884, 3.193], [1.253, 2.187, 0.77], [8.204, 10.186, 8.907], [3.38, 1.123, 10.448], [4.737, 3.869, 0.345], [0.971, 0.245, 7.034], [8.318, 7.751, 7.995], [3.672, 7.036, 5.523], [9.46, 0.46, 5.862], [10.189, 6.558, 6.341], [2.227, 8.048, 10.76], [6.261, 7.019, 1.035], [1.451, 10.556, 0.589], [4.599, 8.773, 0.517], [10.85, 4.135, 1.867], [8.215, 7.99, 5.435], [4.598, 5.947, 9.897], [3.391, 5.77, 1.166], [9.506, 2.083, 0.623], [10.383, 4.031, 7.651], [5.835, 5.917, 5.504], [1.314, 6.308, 3.859], [2.385, 10.036, 9.136], [4.884, 10.297, 8.896], [8.83, 8.056, 10.537], [5.448, 7.116, 7.958], [10.911, 9.09, 9.982], [0.599, 10.29, 4.693], [5.874, 3.065, 6.15], [9.476, 1.612, 8.743], [1.565, 8.285, 5.801], [1.918, 2.634, 6.143], [10.673, 6.63, 9.627], [1.737, 3.416, 3.633], [10.235, 9.132, 6.846], [7.264, 3.202, 0.851], [2.583, 4.519, 10.03], [2.54, 7.074, 8.0], [6.941, 9.443, 1.383], [7.116, 1.333, 7.607], [1.428, 5.644, 6.211], [10.676, 3.717, 10.13], [7.215, 1.413, 4.727], [8.812, 9.246, 3.381], [7.472, 1.292, 10.297], [10.348, 2.104, 3.39], [3.718, 1.832, 4.43], [7.72, 0.96, 1.874], [5.456, 0.145, 6.088], [10.435, 4.544, 4.533], [5.481, 8.69, 5.227]], "P": [[10.343, 7.739, 10.583], [8.727, 7.884, 3.954], [3.721, 5.003, 10.864], [6.084, 8.571, 0.601], [5.553, 5.736, 8.559], [5.044, 7.153, 4.976], [4.802, 10.178, 5.071], [7.996, 1.821, 0.717]], "Si": [[7.954, 8.642, 9.285], [1.52, 9.425, 10.381], [10.483, 2.865, 8.695], [5.827, 3.561, 1.537], [2.278, 7.0, 6.432], [8.063, 0.849, 8.808], [1.803, 1.575, 7.353], [9.289, 7.838, 6.702], [5.065, 4.433, 6.096], [2.73, 3.072, 4.828], [6.341, 6.439, 2.513], [6.523, 1.546, 6.119], [10.845, 3.062, 0.665], [10.727, 10.52, 6.15], [0.097, 3.53, 3.424], [4.339, 1.226, 3.078], [2.311, 0.98, 0.723], [0.114, 6.01, 4.936], [1.907, 9.338, 4.615], [3.611, 0.263, 9.078]], "Y": [[8.932, 0.564, 3.768], [0.977, 5.308, 8.505], [4.061, 8.288, 9.314], [1.826, 7.174, 2.005]]}}, "run_times": ["melt and quench on the learned potential PET-MAD-S 1.6 (with VASP's single points, to correct its pressure), 6 runs (98 to 101 atoms): 3,798 to 5,351 s each on 4 vCPUs (Intel Xeon).", "r²SCAN+rVV10 relaxation in VASP, 6 runs (98 to 101 atoms): 334 to 655 s each on 16 vCPUs (AMD EPYC, Intel Xeon).", "r²SCAN response to a field in VASP, 4 runs (98 to 101 atoms): 785 to 2,139 s each on 16 vCPUs (AMD EPYC, Intel Xeon).", "r²SCAN+rVV10 force constants in VASP, 4 runs (98 to 101 atoms): 481 to 1,656 s each on 16 vCPUs (AMD EPYC, Intel Xeon).", "r²SCAN+rVV10 elastic constants in VASP, 6 runs (98 to 101 atoms): 756 to 1,410 s each on 16 vCPUs (AMD EPYC, Intel Xeon).", "HSE06 levels in VASP, 4 runs (98 to 101 atoms): 105 to 289 s each on 16 vCPUs (AMD EPYC, Intel Xeon).", "r²SCAN optical spectrum in VASP, 4 runs (98 to 101 atoms): 395 to 643 s each on 16 vCPUs (AMD EPYC, Intel Xeon).", "r²SCAN response to a field in VASP (again, by damped steps, as the Born charges had missed their sum rule), 3 runs (98 to 101 atoms): 1,136 to 1,447 s each on 16 vCPUs (AMD EPYC, Intel Xeon)."]}